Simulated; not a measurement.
{"step": "SiH2Cl2* → SiH2Cl* + Cl*", "covered_by": "Cl*, 6 in the cell, or 5.7 a nm²", "face": "δ-Ni₂Si(100)", "about": "Part of a network of reactions for the thermal atomic layer deposition of Ni2Si on itself. The slab was cut from the crystal at rev-vdW-DF2's lattice (a = 5.016, b = 3.715, c = 7.040 Å), and is 6.9 Å thick, with its lowest 44% of atoms held and Ni outermost. In rev-vdW-DF2 it had the lowest surface energy, by only 1 to 3%, of 57 endings of 9 low-index faces that aren't polar, each in its smallest cell, at chemical potentials midway between those of the film's equilibria with its two neighbouring solids. In rev-vdW-DF2's tests of this slab with Cl, CO and an adatom, a finer k-mesh than the energies' moved an energy of adsorption by up to 0.007 eV (0.5%), a wider cell (where the site was the same) by 0.009 eV (0.7%), and more held layers by 0.07 eV (5.0%), where the percentages are of those energies' mean size. The film is taken to be this form of the crystal, though it may grow in another, or be amorphous.", "method": "Plane-wave PAW DFT in our DFT code. rev-vdW-DF2 made the structures and vibrations, from starts that learned potentials proposed, and r²SCAN+rVV10, optB88-vdW and RPBE are single points on those structures. optB88-vdW is close kin to rev-vdW-DF2, so their agreement shows little. RPBE has no dispersion, so it binds large fragments too weakly, to the slab and to each other. A star marks what is adsorbed. Energies are electronic, with no zero-point energy unless they say so. PET-MAD ran with D3 dispersion. The slab is Ni48Si24, with its lowest 32 atoms held, in a cell of 1.05 nm² by 22.5 Å, with a dipole correction. Its k-mesh is 2×2 shifted for structures and 3×3 for energies, which are extrapolated from a Gaussian smearing of 0.2 eV. Each energy had a search for lower electronic states. rev-vdW-DF2's also tested for a magnet, and the other methods have spin only where it found one. In a bond or a structure the slab's atoms are marked (s) and the layer's (l), and z is from the slab's highest atom under the layer alone. Atoms count as bonded within 1.22 times the sum of their covalent radii plus 0.1 Å, and hollows of different stacking aren't told apart. Wavenumbers are with the slab held still, so by the reduced mass the stretch of a bond to one of its atoms is too low, by up to about half where that atom is much the lighter. The layer is held still too, so the stretch of a heavy atom's bond to one of its light atoms can be several times too low. The layer's copies are spectators, and whatever the equation names is added to them. Every structure has that same count, which stay whole on the slab but are arranged anew, and its energy is taken against the layer alone, as its own search arranged it, which needn't be the lowest way. What is added can squeeze the spectators into the rest of a small cell, which can cost more than on a wide face at this coverage. Only a metal atom that is added, bare or in a complex, may bond to spectators, and not if one of its ligands is their like. Any other bond to one counts as another species, and so as another step. Whether such a layer would form, or last at a process's temperature, isn't tested here. Each reactant and product is at its lowest found, in a cell of its own with the whole layer. But SiH2Cl2* was sought by landing the free molecule, so a lower form may lie behind a barrier. A path may pass through such a form, and the values still count from the given one.", "the_layer_alone_in_rev-vdW-DF2": {"copies_by_their_bonds": {"Cl to 2 Ni": 4, "Cl to 1 Ni and 1 Si": 2}}, "search": "The learned potential PET-MAD began 18 scans and 40 guesses with the bonds half made, tried tops in 64 further arrangements of the spectators, and refined the lowest. DFT tried 2 of its lowest paths, and a lower one may exist. Moves between sites, of the spectators too, are taken to be faster than the step.", "known_errors": ["Against 15 barriers of small molecules on Ru, Rh, Ir and NiAl, derived from measurements (three are those of functionals that match molecular beams, one of them RPBE), the mean absolute error was 0.41 eV (46% of the mean size) in rev-vdW-DF2, 0.50 (55%) in r²SCAN+rVV10, 0.35 (39%) in optB88-vdW and 0.16 (18%) in RPBE. On average rev-vdW-DF2 put the 7 from the gas 0.56 eV (77%) too low, the 5 splittings on the surface 0.29 eV (31%) too low and the 3 recombinations 0.28 eV (22%) too high. In rev-vdW-DF2, 29 differences between them of over 0.2 eV (0.87 on average) were 58% off, and 86% had the right sign. So rev-vdW-DF2 missed our pass mark (0.2 eV and 25%, with differences under 50% off and 85% right in sign). RPBE met it. Trends between faces are barely tested. No measured case had a halogen, a precursor or a large ligand, or was on Mo or a silicide.", "That check is of clean faces. Among spectators only two values were checked, water's binding among O on Ru and CO's barrier to burning among O on Rh (with 0.44 of a layer, against the measured 0.5), and the mean absolute error was 0.18 eV (20% of the mean size) in rev-vdW-DF2, 0.33 (37%) in r²SCAN+rVV10, 0.18 (21%) in optB88-vdW and 0.27 (30%) in RPBE. These are too few for a pass.", "A lower arrangement may exist. A fragment that is no step's reactant has seldom had such a start.", "Of 161 random states and tops on covered faces, a search twice as long from another seed found one lower by over 0.1 eV for 29 (18%), by 1.12 eV at most, and only a higher one for 25. It found one for 1 of the 2 that had none.", "In 14 random cases with no spin in the narrower cells, VASP's r²SCAN+rVV10 gave the saddles' heights over their two ends within 0.008 eV of this program's on average (1.0% of their mean size), and 0.04 eV at worst."], "outcome": "The top is a saddle that was converged on DFT's forces, with a negative curvature along its mode. DFT relaxations from its two sides gave the structures before and after it. Those could stop at 0.05 eV/Å, so either may be a shelf and no true minimum.", "top_above_the_reactants_eV": {"covered": {"rev-vdW-DF2": 0.74, "r²SCAN+rVV10": 0.83, "optB88-vdW": 0.77, "RPBE": 0.88, "range": "0.14 eV, 17% of their mean size (0.09 eV without RPBE)"}, "clean": {"rev-vdW-DF2": 0.57, "r²SCAN+rVV10": 0.66, "optB88-vdW": 0.6, "RPBE": 0.69}}, "top_above_the_free_molecule_eV": {"covered": {"rev-vdW-DF2": -0.54, "r²SCAN+rVV10": -0.78, "optB88-vdW": -0.44, "RPBE": 0.8, "range": "1.58 eV, 247% of their mean size (0.34 eV without RPBE)", "signs": "differ, but only by RPBE's"}, "clean": {"rev-vdW-DF2": -1.28, "r²SCAN+rVV10": -1.49, "optB88-vdW": -1.13, "RPBE": -0.33}}, "top_above_the_products_eV": {"covered": {"rev-vdW-DF2": 0.95, "r²SCAN+rVV10": 1.08, "optB88-vdW": 1.01, "RPBE": 0.86, "range": "0.22 eV, 23% of their mean size (0.13 eV without RPBE)"}, "clean": {"rev-vdW-DF2": 1.12, "r²SCAN+rVV10": 1.32, "optB88-vdW": 1.05, "RPBE": 1.06}}, "reaction_energy_eV": {"covered": {"rev-vdW-DF2": -0.2, "r²SCAN+rVV10": -0.25, "optB88-vdW": -0.24, "RPBE": 0.02, "range": "0.27 eV, 152% of their mean size (0.05 eV without RPBE)", "signs": "too near zero to tell"}, "clean": {"rev-vdW-DF2": -0.55, "r²SCAN+rVV10": -0.66, "optB88-vdW": -0.45, "RPBE": -0.37}}, "rise_of_the_top_from_the_clean_face_eV": {"rev-vdW-DF2": 0.74, "r²SCAN+rVV10": 0.72, "optB88-vdW": 0.69, "RPBE": 1.13, "range": "0.44 eV, 54% of their mean size (0.05 eV without RPBE)", "signs": "agree"}, "entrance": "PET-MAD pressed the molecule through the layer onto the slab and lifted it off in several ways, and DFT relaxed only the highest point of the lowest one or two, with the height of its centre held and springs that keep its bonds from stretching far, which can raise it. A point whose layer then moved by over 0.8 Å is passed over, so the easiest way in may be lower. It lay 3.5 Å from the slab, and at -0.33 eV against the free molecule in rev-vdW-DF2. So no clear barrier over the gas was seen, but the potential may hide one further in. The layer moved by up to 0.3 Å in that relaxation, so a point further in may lie higher.", "rates": {"about": "By transition-state theory, at kT/h over the highest in free energy of the top and the two sides, with no tunnelling, diffusion or count of equivalent paths. Where two fragments meet, a constant is per site, and is to be multiplied by both coverages. The adsorbate's atoms vibrate harmonically on a rigid slab, with imaginary modes and those under 50 cm⁻¹ raised to that, which understates the entropy of what is loosely bound. They leave out the layer's own vibrations and the entropy of its arrangements.", "°C": [200, 300, 400], "forward": {"rev-vdW-DF2_zero_point_change_to_the_top_eV": -0.01, "rev-vdW-DF2_prefactor_over_the_top_at_300_°C_per_s": "3.9e+12", "log10_rate_constant_per_s": {"rev-vdW-DF2": [4.7, 6.1, 7.1], "r²SCAN+rVV10": [3.8, 5.4, 6.5], "optB88-vdW": [4.5, 5.9, 7.0], "RPBE": [3.3, 5.0, 6.1], "range": [1.4, 1.1, 1.0], "range_without_RPBE": [0.9, 0.7, 0.6]}}, "backward": {"rev-vdW-DF2_zero_point_change_to_the_top_eV": -0.03, "rev-vdW-DF2_prefactor_over_the_top_at_300_°C_per_s": "3.4e+12", "log10_rate_constant_per_s": {"rev-vdW-DF2": [2.8, 4.5, 5.7], "r²SCAN+rVV10": [1.3, 3.3, 4.7], "optB88-vdW": [2.1, 4.0, 5.2], "RPBE": [3.7, 5.3, 6.4], "range": [2.4, 2.0, 1.7], "range_without_RPBE": [1.5, 1.2, 1.0]}}, "from_the_gas": {"about": "Of an ideal gas that is trapped at every collision, and then either leaves or takes this step, on 15 sites a nm². It assumes a free way to where the path begins, which may be a ready hole in the layer, so the real chance may be orders of magnitude lower.", "collisions_per_site_and_s_at_10_Pa": [8000.0, 7300.0, 6700.0], "log10_chance_per_collision_if_the_way_in_is_free": {"rev-vdW-DF2": [0.0, -0.2, -0.5], "r²SCAN+rVV10": [0.0, 0.0, 0.0], "optB88-vdW": [-0.3, -0.8, -1.2], "RPBE": [-13.2, -11.6, -10.4], "range": [13.2, 11.6, 10.4], "range_without_RPBE": [0.3, 0.8, 1.2]}}}, "in_rev-vdW-DF2": {"apart": {"SiH2Cl2*": "Si to 2 Ni; H to 1 Ni (×2)", "Cl*": "Cl to 2 Ni", "SiH2Cl*": "Si to 2 Ni; Cl to 1 Ni"}, "along_the_path": {"before": {"eV_against_the_top_on_the_structures_mesh": -0.05, "parting_Si2–Cl5_Å": 2.31, "bonded": "Si to 1 Ni; H to 1 Ni; Cl to 2 Ni"}, "top": {"eV_against_the_top_on_the_structures_mesh": 0.0, "parting_Si2–Cl5_Å": 2.58, "bonded": "Si to 2 Ni; H to 1 Ni; Cl to 2 Ni"}, "after": {"eV_against_the_top_on_the_structures_mesh": -0.52, "parting_Si2–Cl5_Å": 3.73, "bonded": "Si to 2 Ni; H to 1 Ni; Cl to 2 Ni"}}, "at_the_top": {"bonds_to_the_slab_Å": {"Si2–Ni(s)": [2.27, 2.54], "H4–Ni(s)": [1.53], "Cl5–Ni(s)": [2.31, 2.39]}, "own_bonds_Å": {"Cl1–Si2": 2.07, "Si2–H3": 1.48, "Si2–H4": 1.84, "Si2–Cl5": 2.58}, "bader_charge_e": -0.19, "bader_charges_e": {"Cl1": -0.7, "Si2": 1.86, "H3": -0.59, "H4": -0.26, "Cl5": -0.5}, "work_function_eV": {"the_layer_alone": 5.86, "with_it": 5.71}, "wavenumbers_cm-1": "60i 57 77 115 130 188 203 246 504 518 662 761 867 1710 2165", "to_the_nearest_spectators_Å": ["H4–Cl(l) 3.18", "Cl1–Cl(l) 3.36", "Cl5–Cl(l) 3.42"], "structure_Å": "Cl1 0.00 0.00 3.24; Si2 0.00 1.13 1.50; H3 0.49 2.44 2.01; H4 1.64 0.69 0.79; Cl5 -2.10 2.62 1.53; Ni(s) 0.94 0.95 -0.55; Ni(s) -0.84 -0.68 -0.06; Ni(s) -1.81 3.50 -0.67; Ni(s) -3.52 1.74 -0.05; Cl(l) 3.06 -2.06 1.48; Cl(l) -1.99 -1.97 1.38; Cl(l) -4.75 0.47 1.37"}}, "doubts": ["Some of these results are doubtful; see the notes after them."], "notes_on_the_results": {"doubts": ["On PET-MAD 42 of 112 starts of SiH2Cl2* on the clean face broke up, so it may split as it lands. Its state is only the lowest that stayed whole."]}, "run_times": ["a search for a fragment's layers with the learned potential PET-MAD (86 atoms): 2,637 s on 16 vCPUs (AMD EPYC).", "anneals by molecular dynamics, and relaxations with a learned potential, and not DFT (78 atoms): 63 s on one shared H100.", "relaxations with a learned potential, and not DFT (78 atoms): 1 s on one shared H100.", "rev-vdW-DF2 relaxation of a slab in our DFT code, 4 runs (78 atoms): 54 to 76 s each on 16 vCPUs (AMD EPYC).", "rev-vdW-DF2 single point on a slab in our DFT code, with a search for lower electronic states, 3 runs (78 to 83 atoms): 32 to 285 s each on 16 vCPUs (AMD EPYC, Intel Xeon).", "a search for a fragment's poses with the learned potential PET-MAD (77 atoms): 898 s on 16 vCPUs (AMD EPYC).", "a search for a step's saddles with the learned potential PET-MAD, 2 runs (77 to 83 atoms): 865 to 1,065 s each on 16 vCPUs (AMD EPYC).", "a search for a fragment's poses among spectators with the learned potential PET-MAD (83 atoms): 749 s on 16 vCPUs (Intel Xeon).", "rev-vdW-DF2 search for a saddle and its ends in our DFT code, with the learned potential PET-MAD choosing the steps (83 atoms): 964 s on 16 vCPUs (Intel Xeon).", "r²SCAN+rVV10 single point on a slab in our DFT code, with a search for lower electronic states, 2 runs (78 to 83 atoms): 143 to 183 s each on 16 vCPUs (AMD EPYC).", "optB88-vdW single point on a slab in our DFT code, with a search for lower electronic states, 2 runs (78 to 83 atoms): 41 to 92 s each on 16 vCPUs (AMD EPYC, Intel Xeon).", "RPBE single point on a slab in our DFT code, with a search for lower electronic states, 2 runs (78 to 83 atoms): 46 to 54 s each on 16 vCPUs (AMD EPYC).", "rev-vdW-DF2 force constants of an adsorbate by finite differences in our DFT code (83 atoms): 672 s on 16 vCPUs (Intel Xeon)."]}